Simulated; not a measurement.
{"formula": "Cu2PdSe4", "space_group": "Imma", "property": "orbital make-up of the electronic states", "method": {"name": "r²SCAN, with Löwdin's projections of the states", "program": "our DFT code", "known_error": "In our tests on 61 crystals, our DFT code and VASP agreed within 0.05 eV on a centre and 1 point on a share nine times in ten, but another choice of orbitals often changes a share by 10 to 60% of itself, and typically moves a centre by 0.1 eV, or by 0.3 for an early metal's d and 0.7 for a metal's p."}, "notes": ["Our DFT code projects the states on free atoms' orbitals, made orthogonal by Löwdin's method, and our own script averages over energy, so counts and shares are approximate.", "A shell's centre is the mean energy of the middle 80% of its filled states, over all its element's atoms, and its marks are the means around their 10% and 90% points. Its count includes its share of the bonds, so a formally empty shell has one too.", "Energies are from the Fermi level, and states are counted down to −12 eV, or −17 for Se 4p. A shell may have gaps between its marks, so its centre is a mean and needn't be a level. Weight in a distant band can pull a mark far out, and the centre too.", "Densities of states are of both spins, and are converged to about 5%, except beside narrow peaks and in dips. Those at the Fermi level are averaged over about 0.1 eV, so beside a steep edge they take in its tail.", "The rest of the states lies in shells that aren't named, such as most elements' outer s, or in no orbital, as between the atoms. Most metals' empty p shells aren't projected on, so their neighbours' counts and shares take in part of that weight.", "These states are calculated without spin–orbit coupling, which would split Se 4p."], "structure": {"cell": {"a": 7.108, "b": 7.322, "c": 10.652}, "sites": [["Cu", "4c", 0.25, 0.25, 0.25], ["Cu", "4e", 0, 0.25, 0.6408], ["Pd", "4a", 0, 0, 0], ["Se", "8h", 0, 0.0189, 0.2362], ["Se", "8i", 0.2429, 0.25, 0.006]], "relaxed_in": "r²SCAN", "starting_structure": "a calculated one from the Alexandria database"}, "values": {"filled_shells": {"Cu 3d": {"electrons_per_atom": 9.6, "centre_eV": -2.92, "lower_mark_eV": -4.3, "upper_mark_eV": -1.6}, "Pd 4d": {"electrons_per_atom": 8.7, "centre_eV": -4.01, "lower_mark_eV": -5.6, "upper_mark_eV": -2.2}, "Se 4p": {"electrons_per_atom": 4.5, "centre_eV": -3.4, "lower_mark_eV": -5.8, "upper_mark_eV": -0.6}}, "states_at_the_fermi_level_per_eV_per_atom": 0.59, "mean_states_per_eV_per_atom_in_ranges_from_the_fermi_level": {"−1.5 to 0 eV": 0.55, "−0.3 to 0 eV": 0.6, "0 to 0.3 eV": 0.6, "0 to 1.5 eV": 0.52}, "shares_at_the_fermi_level_percent": {"Se 4p": 68, "Cu 3d": 22, "Pd 4d": 5, "the rest": 5}, "states_at_the_fermi_level_per_eV_per_atom_of_its_element": {"Cu 3d": 0.46, "Pd 4d": 0.23, "Se 4p": 0.7}}, "ground_state": {"method": "r²SCAN", "program": "our DFT code", "energy_above_hull_meV_per_atom": 49, "magnetic_order": "none"}, "notes_on_the_results": {"notes": ["Within 1.5 eV of the Fermi level the density of states, per eV and atom and averaged over about 0.1 eV, is highest (0.69) at −0.45 eV. Within 1.5 eV of the Fermi level it is lowest (0.29) at −1.00 eV."]}, "run_times": {"this_property": ["Our DFT code, r²SCAN single point with density of states (14 atoms, 7×7×7 k-mesh, 13×13×13 k-mesh for the density of states): 93 s on 16 vCPUs (Intel Xeon)."]}}